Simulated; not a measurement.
{"formula": "Cu2Mn3O8", "space_group": "C2/m", "property": "band gap", "method": {"name": "HSE06, without phonons or spin–orbit coupling", "program": "dft", "known_error": "In our tests on 44 magnetic insulators of 3d metals, HSE06 missed the measured gap, mostly an edge of absorption, by 0.7 eV on average, and was usually too wide."}, "notes": ["The least direct gap is taken within one spin.", "HSE06's band edges were sought on its k-mesh, at points where the ground state's bands lie at or near their edges, and where its own levels pointed to a narrower gap. So a place that symmetry doesn't fix is usually taken from those bands, and is only rough.", "HSE06 can hold up moments and open a false gap in a compound that is really a metal, as many with one d electron or a mixed valence are.", "Coordinates of k are in the reciprocal axes of the conventional cell.", "The remaining notes are on the crystal's structure and ground state.", "r²SCAN binds monovalent Cu in oxides too weakly against divalent Cu and the metal, by about 0.1 eV for each Cu atom in our test against measurement. So it makes Cu₂O unstable against CuO and Cu, though the real one is stable.", "r²SCAN+U can choose the wrong magnetic order, or give one to a crystal that really has none."], "caution": "The crystal's structure or ground state is in some doubt; see the notes after the results.", "structure": {"cell": {"a": 12.413, "b": 5.632, "c": 4.925, "beta": 130.5}, "sites": [["Cu", "4i", 0.2812, 0, 0.6301], ["Mn", "2a", 0, 0, 0], ["Mn", "4h", 0, 0.2581, 0.5], ["O", "4i", 0.1008, 0, 0.8397], ["O", "4i", 0.3962, 0, 0.1791], ["O", "8j", 0.1183, 0.229, 0.3731]], "relaxed_in": "r²SCAN+U (U = 1.7 eV on Mn)", "starting_structure": "a calculated one from the Alexandria database"}, "values": {"band_gap_eV": 2.46, "gap_type": "indirect", "valence_top_at": "Γ", "conduction_bottom_at": "zone-boundary point k = (0, 0, 0.5)", "least_direct_gap_eV": 2.68, "least_direct_gap_at": "near k = (0.01, 0, 0.31)", "sizes_of_the_largest_moments_within_atomic_spheres_μB": {"Mn": 2.63, "Cu": 0.77, "O": 0.14}}, "ground_state": {"method": "r²SCAN+U", "program": "dft", "energy_above_hull_meV_per_atom": 13, "band_gap_eV": 0.23, "magnetic_order": "ferrimagnetic"}, "notes_on_the_results": {"notes": ["Both edges belong to the majority spin.", "The remaining notes are on the crystal's structure and ground state.", "The crystal's relaxation moved far from the starting structure."]}, "run_times": {"this_property": ["HSE06 single point with band energies, 2 runs (13 atoms, 50 k-points, spin-polarised): 34 s (bands at 6 k-points) and 40 s (bands at 9 k-points) on 16 vCPUs (AMD EPYC)."]}}